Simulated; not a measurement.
{"formula": "Mn3N2", "space_group": "I4/mmm", "property": "band gap", "method": {"name": "HSE06, without phonons or spin–orbit coupling", "program": "dft", "known_error": "In our tests HSE06 left no gap in two magnets that are measured to have one of about 1 eV or more."}, "notes": ["The calculation keeps the crystal's symmetry, so it could miss a gap that needs orbitals or charges to order, or atoms to pair.", "The remaining notes are on the crystal's structure and ground state.", "r²SCAN can give a metal moments that are too large, or that the real one lacks, and can choose the wrong order.", "r²SCAN's large moments on Mn made several metals' volumes over 5% too large in our tests."], "values": {"band_gap_eV": 0.0}, "structure": {"cell": {"a": 2.961, "c": 12.063}, "sites": [["Mn", "2a", 0, 0, 0], ["Mn", "4e", 0, 0, 0.3336], ["N", "4e", 0, 0, 0.1603]], "relaxed_in": "r²SCAN", "starting_structure": "a calculated one from the Materials Project"}, "ground_state": {"method": "r²SCAN", "program": "dft", "energy_above_hull_meV_per_atom": 0, "band_gap_eV": 0.0, "magnetic_order": "antiferromagnetic"}, "run_times": {"this_property": ["HSE06 single point with band energies, 2 runs (10 atoms, 243 k-points, bands at 6 k-points, spin-polarised): 2.5 to 2.7 min each on 16 vCPUs (AMD EPYC).", "PBEsol+U single point, 2 runs (10 atoms, 36 k-points, spin-polarised): 4 to 5 s each on 4 vCPUs (AMD EPYC).", "PBEsol+U search for the lowest filling of the orbitals (10 atoms, 36 k-points, spin-polarised, light settings): 4 s on 4 vCPUs (AMD EPYC).", "Together these used 85 vCPU-minutes."]}}